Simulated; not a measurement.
{"formula": "BaZn2(PO4)2", "space_group": "P2_1/c", "property": "point defect", "of": {"defect": "interstitial H"}, "method": {"name": "r²SCAN supercell at one k-point, searched from several starting structures in PBEsol, corrected for its size, and set against HSE06's band edges", "program": "VASP 6.6.1, with our DFT code for the band edges and the permittivity, and pydefect 0.10.1 for the correction", "known_error": "Hydrogen's levels were 0.07 eV from measured ones on average in eight semiconductors, though in wide gaps it came out deep where a shallow state is also seen; formation energies were 0.5 eV off for Schottky and Frenkel pairs, nearly all in halides, and a like calculation of neutral oxygen vacancies was 0.8 eV off."}, "notes": ["Charges from +1 to −1 were calculated, in a supercell of 104 atoms whose images lie 12.4 Å apart. There, at one mean-value k-point, away from Γ, VASP relaxed eleven defect structures with PBEsol, and then, with r²SCAN, the best at each charge that the defect held. A relaxation stops, often at its first step in the second functional, once it is predicted to gain under 4 meV more in the first or 8 meV in the second, and that gain is counted. One that runs out of steps may have up to 50 meV left. The size correction (after Kumagai and Oba) uses a static permittivity of 6.7 to 7.2 by axis.", "Only its likeliest places were calculated, so a lower one may have been missed. Only the nearest neighbours are listed, so longer bonds may be left out. HSE06 often makes so wide a gap too narrow, by a few tenths of an eV or, in the widest, by over 2 eV, so levels may lie further from one edge or both than is given, and one just inside the true gap may be missed. The edges' error also passes into the formation energies of charged states, and of those with a shallow or localised carrier.", "The remaining notes are on the crystal's structure and ground state.", "The gap in r²SCAN is typically 20 to 30% too narrow, by our tests."], "values": {"host_band_gap_eV": 6.11, "stable_charges": [1, -1], "transition_levels": [{"charges": "+1/-1", "above_valence_band_eV": 4.12, "below_conduction_band_eV": 1.99}], "formation_energy_with_fermi_level_at_valence_band_top_eV": {"+1": -1.84, "0": 3.07, "-1": 6.41}, "formation_energy_with_fermi_level_in_mid_gap_eV": 1.22, "growth_for_these_energies": {"favours_the_defect": "most", "chemical_potentials_from_elements_at_0_K_eV": {"H": -0.71}, "in_equilibrium_with": ["H₂ gas at 1000 K and 1 bar"]}}, "structure": {"cell": {"a": 8.594, "b": 9.773, "c": 9.141, "beta": 91.41}, "sites": [["Ba", "4e", 0.2466, 0.0843, 0.1041], ["Zn", "4e", 0.085, 0.6814, 0.0586], ["Zn", "4e", 0.4271, 0.0745, 0.7102], ["P", "4e", 0.0578, 0.0888, 0.742], ["P", "4e", 0.4528, 0.7029, 0.0734], ["O", "4e", 0.0058, 0.0513, 0.3076], ["O", "4e", 0.045, 0.6328, 0.6294], ["O", "4e", 0.0521, 0.1921, 0.6159], ["O", "4e", 0.226, 0.0799, 0.8042], ["O", "4e", 0.297, 0.6528, 0.0096], ["O", "4e", 0.4216, 0.1933, 0.5443], ["O", "4e", 0.4446, 0.6462, 0.6237], ["O", "4e", 0.4947, 0.1111, 0.2962]], "relaxed_in": "r²SCAN", "starting_structure": "a measured one from the Crystallography Open Database"}, "ground_state": {"method": "r²SCAN", "program": "our DFT code", "energy_above_hull_meV_per_atom": 0, "magnetic_order": "none"}, "notes_on_the_results": {"notes": ["Aligned by the mean electrostatic potential, HSE06's valence-band top lies 0.90 eV below r²SCAN's, and its conduction-band bottom 0.41 eV above r²SCAN's, whose gap is 4.81 eV with the supercell's settings. Unless it is said below, a deep level stays put while those edges move, so its depth changes by that edge's shift.", "The level (+1/−1) takes more than one electron at once (negative U), and there the charge 0 lies 0.79 eV higher.", "At a charge of +1, it has 1 O at 0.99 Å. At a charge of −1, it has 1 Zn at 1.67 Å, and one O atom has moved 1.0 Å away from it.", "H₂ is taken as no richer than at 1000 K and 1 bar, and all else is at 0 K. Steam and hydrogen's other gaseous compounds are counted only as solids at 0 K, so in a crystal that hydrogen reduces easily the true formation energy is higher. With the Fermi level less than 1.84 eV above the valence-band top its energy is below zero, so it would form until it had pushed the Fermi level back."]}, "run_times": {"this_property": ["Our DFT code, r²SCAN single point (52 atoms, 16 k-points): 14 s on 16 vCPUs (AMD EPYC).", "Our DFT code, HSE06 single point (52 atoms, 8 k-points): 2.9 min on 32 vCPUs (AMD EPYC).", "Our DFT code, r²SCAN single point with band energies (52 atoms, 36 k-points, bands at 4 k-points): 22 s on 16 vCPUs (AMD EPYC).", "Our DFT code, r²SCAN DFPT Γ-point phonons, permittivity and Born charges with their ground state (52 atoms, 16 k-points, further k-points of its own for the field's response): 4.6 min on 16 vCPUs (AMD EPYC).", "pydefect, finite-size charge corrections, 11 runs: 2 to 3 s each on 4 vCPUs (AMD EPYC), summing to 26 s.", "Its runs, timed or not, include those on the perfect crystal, and any on an element, but not those behind its hull of competing phases."]}}